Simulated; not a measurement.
{"formula": "Cu2ZnF8", "space_group": "P2_1/c", "property": "lattice thermal conductivity", "of": {"temperature_K": 300}, "method": {"name": "the phonons' Boltzmann equation with three-phonon, four-phonon and isotope scattering, and wave-like tunnelling between branches, on forces from r²SCAN", "program": "The DFT code, phono3py 4.13 and FourPhonon 1.3, with our own scripts for the force constants", "known_error": "In our test of r²SCAN near 300 K on 7 crystals with such strongly damped phonons, it was typically a factor of 1.4 from the measured value, and mostly too low."}, "notes": ["The crystal is taken as perfectly ordered, and any mixing of its elements on one kind of site, as in a solid solution, would usually lower the conductivity, and greatly if their masses differ widely.", "The conductivity is a mean over directions, for the perfect lattice as it is at 0 K, whether or not that survives to this temperature.", "The force constants were fitted to the forces in 70 randomly displaced supercells, with Born charges found by perturbation theory with r²SCAN.", "The strongest bonds set the cubic forces' share, which says little of a loosely held atom.", "The carriers' medians are weighted by the heat that each mode carries, and that of the free path needn't be the product of the other two. These medians follow whichever modes still carry the heat, so more scattering can raise them.", "The carriers' speed along a direction is only its part that way, and the figures that name no direction are of the mean.", "Branches are counted from the lowest at each wavevector.", "The phonons' mesh has 405 wavevectors, and a listed mode's share of the heat is that of all its equivalent wavevectors together. The modes nearest Γ also stand for the longer waves that the mesh misses, so their shares, and those of the lowest frequencies, depend on the mesh. The four-phonon rates are sampled at random, so the lifetime and share of a mode that is scattered mostly that way can be far off.", "Tunnelling between branches is in the conductivity, and is left out of the shares of the heat and of the medians.", "An element's sites are numbered in the order in which the structure lists them.", "Wavevectors q are in the reciprocal axes of the conventional cell.", "The remaining notes are on the crystal's structure and ground state.", "In our tests on oxides and fluorides of Cu or Ag that is beyond divalent, the gap in r²SCAN was typically 45 to 65% narrower than HSE06's, which may itself be too wide."], "caution": "Some of these results are doubtful; see the notes after them.", "values": {"conductivity_W_per_m_K": 1.9, "conductivity_by_axis_W_per_m_K": {"a": 2.2, "b": 1.1, "c": 2.1}, "principal_conductivities_W_per_m_K": [1.1, 2.0, 2.5], "isotopically_pure_conductivity_W_per_m_K": 1.9, "conductivity_in_100_nm_grains_W_per_m_K": 1.6, "conductivity_by_axis_within_one_100_nm_grain_W_per_m_K": {"a": 1.9, "b": 0.95, "c": 1.7}, "frequency_below_which_heat_is_carried_in_100_nm_grains_cm-1": {"50%": 50, "90%": 170}, "percent_of_heat_by_the_lowest_three_branches_in_100_nm_grains": 61, "lattice_thermal_diffusivity_mm2_per_s": 0.66, "isochoric_heat_capacity_MJ_per_m3_K": 2.84, "heat_carriers": {"median_free_path_nm": 12, "median_speed_km_per_s": 2.1, "median_lifetime_ps": 5.7, "percent_of_heat_capacity_that_carries_half_the_heat": 0.76}, "heat_carriers_along_the_best_direction": {"median_speed_km_per_s": 1.7, "median_lifetime_ps": 5.8, "percent_of_heat_capacity_that_carries_half_the_heat": 0.45}, "heat_carriers_along_the_worst_direction": {"median_speed_km_per_s": 1.4, "median_lifetime_ps": 4.9, "percent_of_heat_capacity_that_carries_half_the_heat": 0.57}, "frequency_below_which_heat_is_carried_cm-1": {"50%": 41, "90%": 137}, "percent_of_heat_by_frequency_cm-1": {"0 to 50": 58, "50 to 100": 27, "100 to 150": 6, "150 to 200": 2, "200 to 250": 2, "250 to 300": 1, "over 300": 4}, "percent_of_heat_by_branch": {"1": 22, "2": 24, "3": 21, "4": 7, "5": 3, "6": 2, "7 to 66": 21}, "modes_that_carry_the_most_heat": [{"branch": 3, "at": "q = (0, 0, 1/5)", "equivalent_wavevectors": 2, "frequency_cm-1": 33, "speed_km_per_s": 4.9, "lifetime_ps": 20, "percent_of_heat": 4.0}, {"branch": 3, "at": "q = (0, 1/9, 1/5)", "equivalent_wavevectors": 4, "frequency_cm-1": 40, "speed_km_per_s": 4.1, "lifetime_ps": 9.7, "percent_of_heat": 2.8}, {"branch": 1, "at": "q = (0, 1/9, 1/5)", "equivalent_wavevectors": 4, "frequency_cm-1": 22, "speed_km_per_s": 2.7, "lifetime_ps": 20, "percent_of_heat": 2.4}, {"branch": 2, "at": "q = (0, 0, 1/5)", "equivalent_wavevectors": 2, "frequency_cm-1": 19, "speed_km_per_s": 2.9, "lifetime_ps": 30, "percent_of_heat": 2.2}, {"branch": 2, "at": "q = (1/9, 0, 0)", "equivalent_wavevectors": 2, "frequency_cm-1": 22, "speed_km_per_s": 2.9, "lifetime_ps": 27, "percent_of_heat": 2.2}, {"branch": 3, "at": "q = (1/9, 0, 0)", "equivalent_wavevectors": 2, "frequency_cm-1": 36, "speed_km_per_s": 4.7, "lifetime_ps": 10, "percent_of_heat": 2.1}, {"branch": 3, "at": "q = (1/9, 1/9, 0)", "equivalent_wavevectors": 4, "frequency_cm-1": 41, "speed_km_per_s": 4.1, "lifetime_ps": 7.3, "percent_of_heat": 2.1}, {"branch": 3, "at": "q = (1/9, 1/9, −1/5)", "equivalent_wavevectors": 4, "frequency_cm-1": 40, "speed_km_per_s": 3.7, "lifetime_ps": 8.4, "percent_of_heat": 1.9}], "heat_capacity_weighted_anharmonic_linewidth_percent_of_frequency": 4.2, "cubic_forces_at_classical_thermal_displacements_percent_of_harmonic": 20, "four_phonon_percent_of_heat_carrying_phonons_scattering": 21, "tunnelling_percent_of_conductivity": 21}, "structure": {"cell": {"a": 5.303, "b": 4.926, "c": 10.636, "beta": 108.76}, "sites": [["Cu", "4e", 0.3719, 0.2404, 0.3148], ["Zn", "2a", 0, 0, 0], ["F", "4e", 0.0859, 0.2029, 0.1736], ["F", "4e", 0.1715, 0.2224, 0.4193], ["F", "4e", 0.3413, 0.7154, 0.5452], ["F", "4e", 0.4293, 0.7493, 0.2884]], "relaxed_in": "r²SCAN", "starting_structure": "a guess, made by putting other elements into another crystal's structure, and relaxing or resizing it with learned potentials"}, "ground_state": {"method": "r²SCAN", "program": "dft", "energy_above_hull_meV_per_atom": 94, "magnetic_order": "none"}, "notes_on_the_results": {"notes": ["The direction of the lowest principal value lies along b.", "The conductivity would be 25% higher without four-phonon scattering, and unchanged in the relaxation-time approximation.", "Our own correction for the longest sound waves, which phono3py's mesh samples poorly, gives 11% of the conductivity.", "The grains' walls are taken to scatter every phonon. The conductivity in grains includes 0.38 W/(m K) of tunnelling, which was calculated again with the walls' scattering added to the modes' widths. The values by axis within one grain include tunnelling.", "Tunnelling isn't calculated again for the mean values without four-phonon scattering and with one isotope of each element, but is held at 0.38 W/(m K).", "By the fitted force constants, the lowest optical mode at Γ is 52 cm⁻¹, with 61% of its kinetic energy on F (33% on F4 and 16% on F1) and 39% on Cu; and the lowest mode of the waves that double the cell, at q = (0, 0, 1/2), is 33 cm⁻¹, moving the atoms mostly along b, with 50% of its kinetic energy on F (13% on F4 and 13% on F3), 34% on Cu and 16% on Zn. Under 40 cm⁻¹ the fit can be off by tens of cm⁻¹, and can hide a weak instability. A mode can be low because its atoms are heavy, so these shares needn't show which atom is held most loosely.", "At 300 K its phonons are strongly damped. Heat then also shifts their frequencies, which is left out, and can change the value by a third or more.", "A separate calculation of its harmonic spectrum, by frozen waves, found no imaginary mode at its own wavevectors."]}, "run_times": {"this_property": ["Drawing of randomly displaced supercells: 2 s on 4 vCPUs (AMD EPYC).", "r²SCAN single point, 74 runs: from 10 s (66 atoms, 12 k-points) to 44 s (110 atoms, 12 k-points) on 16 vCPUs (AMD EPYC), summing to 28 min.", "r²SCAN DFPT permittivity and Born charges with their ground state (22 atoms, 105 k-points, further k-points of its own for the field's response): 50 s on 16 vCPUs (AMD EPYC).", "phono3py and FourPhonon, phonon Boltzmann transport with three-phonon scattering and randomly sampled four-phonon processes, after a fit of force constants to given forces (22 atoms, 405 three-phonon q-points): 9.3 min on 16 vCPUs (AMD EPYC).", "Together these used 10 vCPU-hours."]}}